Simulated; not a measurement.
{"formula": "CaPdSn", "space_group": "Pnma", "property": "vacancy", "of": {"defect": "Sn vacancy", "charge": 0}, "method": {"name": "r²SCAN supercell, relaxed in a fixed cell", "program": "dft", "known_error": "In 25 pure metals the vacancy's energy was 0.3 eV from the measured one on average and up to 1.1 eV off; no alloy or metallic compound was checked, and of magnetic compounds only two oxides, whose O vacancies were 0.3 and 0.9 eV too high."}, "notes": ["It is in a supercell of 48 atoms that repeats every 10.8 Å.", "In the compound the chemical potential of Sn is at most its element's, and wherever it is lower, the vacancy costs less by as much.", "The values leave out spin–orbit coupling."], "caution": "The crystal's structure or ground state is in some doubt; see the notes after the results.", "structure": {"cell": {"a": 7.36, "b": 4.637, "c": 7.967}, "sites": [["Ca", "4c", 0.0192, 0.25, 0.1884], ["Pd", "4c", 0.2933, 0.25, 0.8961], ["Sn", "4c", 0.1699, 0.25, 0.575]], "relaxed_in": "r²SCAN", "starting_structure": "a calculated one from the Materials Project"}, "values": {"formation_energy_with_its_atom_put_in_its_element_eV": 2.17, "the_same_with_no_atom_moved_eV": 2.41, "element_as": "grey Sn (space group Fd-3m)", "change_of_net_moment_muB": 0.0}, "ground_state": {"method": "r²SCAN", "program": "dft", "energy_above_hull_meV_per_atom": 0, "magnetic_order": "none"}, "notes_on_the_results": {"notes": ["Relaxing moves the nearest atoms: 4 Pd by 0.11 to 0.28 Å outwards.", "A learned potential (PET-OMat) gave DFT its first guess, and found no other low minimum by pushing the atoms around this vacancy.", "The remaining notes are on the crystal's structure and ground state.", "Learned potentials relaxed some other structures of this formula and put them higher, and DFT didn't calculate them, so one may still be lower."]}, "run_times": {"this_property": ["The learned potential PET-OMat, relaxations of a supercell with a vacancy (47 atoms, 1 defect position): 28 s on 16 vCPUs (AMD EPYC).", "r²SCAN relaxation in a fixed cell, 2 runs (16 k-points, 4 steps): 50 s (47 atoms) and 56 s (48 atoms) on 16 vCPUs (Intel Xeon).", "r²SCAN single point, 3 runs (47 atoms): from 71 s (16 k-points, spin-polarised) to 3.5 min (128 k-points) on 16 vCPUs (Intel Xeon), summing to 6.0 min.", "r²SCAN single point, 3 runs: from 12 s (12 atoms, 64 k-points) to 2.8 min (47 atoms, 16 k-points) on 4 vCPUs (Intel Xeon), summing to 3.6 min.", "Together these used 2.5 vCPU-hours.", "Its runs, timed or not, include those on the perfect crystal, but not any shared ones behind its element's energy."]}}